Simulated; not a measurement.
{"formula": "Ti6RhZn5", "space_group": "Immm", "property": "orbital make-up of the electronic states", "method": {"name": "r²SCAN, with Löwdin's projections of the states", "program": "our DFT code", "known_error": "In our tests on 61 crystals, our DFT code and VASP agreed within 0.05 eV on a centre and 1 point on a share nine times in ten, but another choice of orbitals often changes a share by 10 to 60% of itself, and typically moves a centre by 0.1 eV, or by 0.3 for an early metal's d and 0.7 for a metal's p."}, "notes": ["Our DFT code projects the states on free atoms' orbitals, made orthogonal by Löwdin's method, and our own script averages over energy, so counts and shares are approximate.", "A shell's centre is the mean energy of the middle 80% of its filled states, over all its element's atoms, and its marks are the means around their 10% and 90% points. Its count includes its share of the bonds, so a formally empty shell has one too.", "In our tests against measurement (in arXiv:1505.05245 and arXiv:2007.11150), r²SCAN put the d states of Zn and Cd 1.6 to 3.2 eV too high.", "Energies are from the Fermi level, and states are counted down to −12 eV, or −17 for Ti 3d and Zn 3d. A shell may have gaps between its marks, so its centre is a mean and needn't be a level. Weight in a distant band can pull a mark far out, and the centre too.", "Densities of states are of both spins, and are converged to about 5%, except beside narrow peaks and in dips. Those at the Fermi level are averaged over about 0.1 eV, so beside a steep edge they take in its tail.", "The rest of the states lies in shells that aren't named, such as most elements' outer s, or in no orbital, as between the atoms. Most metals' empty p shells aren't projected on, so their neighbours' counts and shares take in part of that weight."], "caution": "The crystal's structure or ground state is in some doubt; see the notes after the results.", "values": {"filled_shells": {"Ti 3d": {"electrons_per_atom": 3.1, "centre_eV": -1.76, "lower_mark_eV": -4.7, "upper_mark_eV": -0.4}, "Rh 4d": {"electrons_per_atom": 8.3, "centre_eV": -3.44, "lower_mark_eV": -4.4, "upper_mark_eV": -2.2}, "Zn 3d": {"electrons_per_atom": 9.9, "centre_eV": -7.56, "lower_mark_eV": -7.8, "upper_mark_eV": -7.3}}, "states_at_the_fermi_level_per_eV_per_atom": 0.55, "mean_states_per_eV_per_atom_in_ranges_from_the_fermi_level": {"−1.5 to 0 eV": 0.71, "−0.3 to 0 eV": 0.4, "0 to 0.3 eV": 0.85, "0 to 1.5 eV": 1.22}, "shares_at_the_fermi_level_percent": {"Ti 3d": 76, "Rh 4d": 10, "Zn 3d": 1, "the rest": 13}, "states_at_the_fermi_level_per_eV_per_atom_of_its_element": {"Ti 3d": 0.84, "Rh 4d": 0.65, "Zn 3d": 0.01}}, "structure": {"cell": {"a": 4.379, "b": 6.329, "c": 13.184}, "sites": [["Ti", "4g", 0, 0.2466, 0], ["Ti", "8l", 0, 0.2514, 0.3335], ["Rh", "2b", 0, 0.5, 0.5], ["Zn", "2c", 0.5, 0.5, 0], ["Zn", "4i", 0, 0, 0.1676], ["Zn", "4j", 0.5, 0, 0.3334]], "relaxed_in": "r²SCAN", "starting_structure": "a calculated one from the Alexandria database"}, "ground_state": {"method": "r²SCAN", "program": "our DFT code", "energy_above_hull_meV_per_atom": 63, "magnetic_order": "antiferromagnetic"}, "notes_on_the_results": {"notes": ["Within 1.5 eV of the Fermi level the density of states, per eV and atom and averaged over about 0.1 eV, is highest (1.45) at +0.60 eV. Within 1.5 eV of the Fermi level it is lowest (0.37) at −0.25 eV.", "The remaining notes are on the crystal's structure and ground state.", "Only some starts reach its moments, and DFT often gives such a metal moments that the real one lacks, so this one's may not be real."]}, "run_times": {"this_property": ["Our DFT code, r²SCAN single point with density of states (24 atoms, 144 k-points, 825-point k-mesh for the density of states, spin-polarised): 1.8 min on 16 vCPUs (AMD EPYC)."]}}